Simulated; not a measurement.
{"formula": "Rb3Y3TiS8", "space_group": "R-3m", "property": "Bader charges", "method": {"name": "r²SCAN+rVV10, with Bader's analysis of the density", "program": "our DFT code", "known_error": "In our tests on over 100 crystals, our DFT code's and VASP's mean charges of an element differed by 0.01 e in the median, and by about 0.3 e at most, in perchlorates, where our DFT code's match a calculation with all the electrons."}, "notes": ["Sites are numbered by element in the order of the structure's list, and are given only where an element's atoms differ by 0.05 e or more.", "A Bader charge is not an oxidation state: in a salt it's usually smaller, and in an alloy it also counts how the atoms share the space.", "Our own script averages the atoms' charges, and gives any maximum of the density on a bond between two like atoms of a non-metal or metalloid to those atoms.", "The remaining notes are on the crystal's structure and ground state.", "The gap in r²SCAN+rVV10 is typically 20 to 30% too narrow, by our tests."], "values": {"mean_charges_e": {"Rb": 0.81, "Y": 2.03, "Ti": 1.93, "S": -1.31}, "charges_of_unlike_sites_e": {"S1": -1.4, "S2": -1.28}, "mean_basin_volumes_Å3": {"Rb": 27.3, "Y": 14.4, "Ti": 9.3, "S": 32.3}}, "structure": {"cell": {"a": 7.819, "c": 23.229}, "sites": [["Rb", "9d", 0.5, 0, 0.5], ["Y", "9e", 0.5, 0, 0], ["Ti", "3a", 0, 0, 0], ["S", "6c", 0, 0, 0.2685], ["S", "18h", 0.1528, 0.8472, 0.0604]], "relaxed_in": "r²SCAN+rVV10", "starting_structure": "a calculated one from the Alexandria database"}, "ground_state": {"method": "r²SCAN+rVV10", "program": "our DFT code", "energy_above_hull_meV_per_atom": 34, "magnetic_order": "none"}, "notes_on_the_results": {"notes": ["The basins leave out 4% of the cell, where the density is under 0.001 electrons per bohr³."]}, "run_times": {"this_property": ["Our DFT code, r²SCAN+rVV10 single point with Bader charges (15 atoms, 100 k-points): 53 s on 4 vCPUs (Intel Xeon)."]}}